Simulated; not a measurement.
{"formula": "CdZnTe2", "space_group": "Cm", "property": "point defect", "of": {"defect": "N on Te's site", "site": ["Te", "2a", 0.6753, 0, 0.5347]}, "method": {"name": "HSE06 supercell at one k-point, with the atoms held where r²SCAN+rVV10 left them after a search in PBEsol, and corrected for its size", "program": "VASP 6.6.1, with our DFT code for the band gap and the permittivities, and pydefect 0.10.1 for the correction", "known_error": "Only two deep acceptors' levels were checked, which were 0.06 and 0.13 eV deeper than measured."}, "notes": ["Only the nearest neighbours are listed, so longer bonds may be left out.", "A shallow level's depth isn't the hybrid's own, since the model takes its mass and permittivity from the study in r²SCAN.", "The remaining notes are on the crystal's structure and ground state.", "The gap in r²SCAN+rVV10 is typically 20 to 30% too narrow, by our tests.", "With spin–orbit coupling a gap in r²SCAN+rVV10 is usually too narrow, so it needn't be nearer the real one than the gap without."], "caution": "Some of these results are doubtful; see the notes after them.", "structure": {"cell": {"a": 14.74, "b": 4.433, "c": 7.747, "beta": 99.74}, "sites": [["Cd", "2a", 0, 0, 0], ["Cd", "2a", 0.2449, 0, 0.7371], ["Zn", "2a", 0.4938, 0, 0.4858], ["Zn", "2a", 0.7488, 0, 0.2468], ["Te", "2a", 0.1938, 0, 0.0712], ["Te", "2a", 0.4383, 0, 0.7911], ["Te", "2a", 0.6753, 0, 0.5347], ["Te", "2a", 0.9306, 0, 0.3174]], "relaxed_in": "r²SCAN+rVV10", "starting_structure": "a calculated one from the Alexandria database"}, "values": {"host_band_gap_eV": 1.83, "stable_charges": [0, -1], "transition_levels": [{"charges": "0/-1", "above_valence_band_eV": 0.04, "below_conduction_band_eV": 1.79, "kind": "shallow acceptor"}]}, "ground_state": {"method": "r²SCAN+rVV10", "program": "our DFT code", "energy_above_hull_meV_per_atom": 8, "magnetic_order": "none"}, "notes_on_the_results": {"notes": ["Charges from +1 to −1 were calculated, in a supercell of 48 atoms whose images lie 11.8 Å apart. There, at one mean-value k-point, away from Γ, VASP relaxed ten defect structures with PBEsol, and then, with r²SCAN+rVV10, the best at each charge that the defect held. A relaxation stops, often at its first step in the second functional, once it is predicted to gain under 4 meV more in the first or 8 meV in the second, and that gain is counted. One that runs out of steps may have up to 50 meV left. The size correction (after Kumagai and Oba) uses a static permittivity of 10.5 to 10.6 by axis. Of three sites it is on the one that is lowest at a charge of −1, by 0.04 and 0.15 eV in PBEsol. Its other charges were started only there, and on another site its levels may differ. Of the four sites that Te has, only three were calculated.", "VASP then ran HSE06 on three of the defect's structures and on the perfect cell, with the atoms held. Those are the states that were stable in r²SCAN or might become so, and the hybrid hasn't tested any other charge. The valence-band top is the perfect cell's highest level, moved by r²SCAN's step from its k-point to the true top, and the gap of 1.8 eV is HSE06's by our DFT code. These values leave out spin–orbit coupling, which narrows the ground state's gap by 0.25 eV.", "As the Fermi level rises through the gap, the defect's charge goes from 0 to −1. (0/−1) is shallow: no deeper state of its hole was found, and a hydrogen-like model with a calculated band mass of 0.35 free-electron masses binds it by roughly 0.044 eV. No positive state was found to be stable in the gap.", "Counting from the valence-band top, the study from r²SCAN+rVV10's energies, in the same gap, has (0/−1) shallow, about 0.044 eV from the valence-band top by a hydrogen-like model.", "At a charge of −1, it has 2 Zn at 1.95 Å and 2 Cd at 2.22 Å, where Te had 2 Zn at 2.64 Å and 2 Cd at 2.81 Å.", "These further numbers aren't settled. Another state at a charge of 0 isn't counted, since some of the charge is in a band. If it is counted, then by HSE06's own states, at 0 and −1, (0/−1) lies 0.11 eV above the valence-band top. The energy of so spread a hole depends on the cell. At its one k-point, the perfect crystal's highest filled level lies 0.13 eV below the valence-band top, and the hole gains up to 0.09 eV by exchange with itself.", "Another form of this crystal is 4 meV per atom lower, so this one may be unstable to a distortion that this supercell can't hold."]}, "run_times": {"this_property": ["Our DFT code, r²SCAN single point, 2 runs (8 atoms): 8 s (36 k-points) and 20 s (160 k-points) on 4 vCPUs (AMD EPYC).", "Our DFT code, r²SCAN single point with band energies, 3 runs (8 atoms): from 9 s (36 k-points, bands at 11 k-points) to 29 s (36 k-points, bands at 100 k-points) on 4 vCPUs (AMD EPYC), summing to 56 s.", "Our DFT code, HSE06 single point (8 atoms, 72 k-points): 2.2 min on 16 vCPUs (AMD EPYC).", "Our DFT code, r²SCAN DFPT Γ-point phonons, permittivity and Born charges with their ground state (8 atoms, 96 k-points, 432-point k-mesh for the density and further k-points of its own for the field's response): 3.7 min on 16 vCPUs (AMD EPYC).", "pydefect, finite-size charge corrections, 10 runs: 2 to 4 s each on 4 vCPUs, summing to 28 s.", "Its runs, timed or not, include those on the perfect crystal, and the semilocal search for the defect's structures."]}}